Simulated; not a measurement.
{"formula": "Fe4Rh4Pt5", "space_group": "I4/m", "property": "electric field gradients and quadrupole couplings", "method": {"name": "r²SCAN", "program": "dft", "known_error": "These runs use the DFT code's usual PAW data, as the ground state did."}, "notes": ["The gradients are for atoms at rest. Vzz is the tensor's principal value of largest size. A site's number counts its element's sites in the structure's order.", "Spin–orbit coupling is left out, which can move the gradients at and beside Pt. In our tests it moved some heavy elements' by next to nothing, and Bi's in Bi₂Se₃ by over half.", "The gradients are those of the magnetic state, whose order, uneven filling of the orbitals or slight distortion can give a site a gradient or an asymmetry that the structure's symmetry forbids. Where it makes a site's atoms differ, the largest is given.", "The remaining notes are on the crystal's structure and ground state.", "r²SCAN puts the magnetic metals Cr, Fe and Co too low in energy beside many of their compounds, so one that has been made can seem unstable, most of all where that element is among its competing phases.", "The magnetic orders were compared without spin–orbit coupling, which is strong on Rh, and can change which is lowest.", "r²SCAN can give a metal moments that are too large, or that the real one lacks, and can choose the wrong order."], "caution": "Some of these results are doubtful; see the notes after them.", "structure": {"cell": {"a": 9.74, "c": 3.874}, "sites": [["Fe", "8h", 0.1435, 0.2342, 0], ["Rh", "8h", 0.0842, 0.614, 0], ["Pt", "2a", 0, 0, 0], ["Pt", "8h", 0.306, 0.4472, 0]], "relaxed_in": "r²SCAN", "starting_structure": "a calculated one from the Alexandria database"}, "values": {"sites": {"Fe": {"Vzz_1e21_V_per_m2": -2.46, "asymmetry": 0.31}, "Rh": {"Vzz_1e21_V_per_m2": -1.79, "asymmetry": 0.9}, "Pt1": {"Vzz_1e21_V_per_m2": -3.61, "asymmetry": 0.0, "Vzz_axis": "along c"}, "Pt2": {"Vzz_1e21_V_per_m2": -3.9, "asymmetry": 0.35, "Vzz_axis": "at right angles to c"}}}, "ground_state": {"method": "r²SCAN", "program": "dft", "energy_above_hull_meV_per_atom": 51, "magnetic_order": "ferromagnetic", "kind_of_order_is_decided_in_this_method": false}, "notes_on_the_results": {"notes": ["By Löwdin's projections in the DFT code, Pt1's d orbitals hold 9.02 electrons, and dxy + dx²−y² − (dxz + dyz)/2 − dz² is +0.06, with z along the axis of Vzz; Pt2's d orbitals hold 9.00 electrons, and dxy + dx²−y² − (dxz + dyz)/2 − dz² is +0.05, with z along the axis of Vzz. These counts move charge from anions to cations, so they compare only between sites with like neighbours, and to about 0.03 electron. A positive imbalance makes Vzz more positive, but uneven p orbitals, which aren't counted, often outweigh it.", "The gradient at Pt1 and Pt2 is what is left of large parts that cancel.", "At Fe and Rh, a coarser mesh of k-points may change the gradient by up to a quarter, or by 0.04 × 10²¹ V/m² where it is small.", "We haven't compared a gradient at Pt1 and Pt2 with measurement, so the known error doesn't cover it.", "Where the asymmetry is near 1, Vzz's sign and axis say little.", "The remaining notes are on the crystal's structure and ground state.", "The magnetic order is undecided, since the lowest states are too close to rank with confidence."]}, "run_times": {"this_property": ["r²SCAN single point with electric field gradients (13 atoms, 1,029 k-points, spin-polarised): 50 s on 16 vCPUs (Intel Xeon).", "r²SCAN single point with electric field gradients on a coarser k-mesh as a check (13 atoms, 648 k-points, spin-polarised): 54 s on 16 vCPUs (Intel Xeon).", "r²SCAN single point (13 atoms, 648 k-points, spin-polarised): 1.7 min on 16 vCPUs (Intel Xeon).", "Together these used 55 vCPU-minutes."]}}